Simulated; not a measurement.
{"material": "amorphous Si₇₄Zr₁₈B₈ oxide", "family": "silicate glasses and oxynitrides", "design": {"base": "Si", "second": "B", "second_percent": 8, "third": "Zr", "third_percent": 18, "fourth": null, "fourth_percent": 0, "nitrogen": 0}, "nominal_atomic_percent": {"B": 2.7, "O": 66.22, "Si": 25.0, "Zr": 6.08}, "method": "One cell of this glass, which learned potentials quenched from the melt and DFT then relaxed. One cell's values scatter about the glass's. Springs kept the hot anions from pairing. So fast a quench leaves more disorder than a real glass has, and the composition may really crystallise or unmix. VASP then calculated the cells in r²SCAN+rVV10 at one k-point, without spin. A cell counts as relaxed if no force is over 0.15 eV/Å. A learned potential proposes how the ions follow a strain or a field, and directions in which it slides are pinned. That can leave one cell's modulus a fifth too high. The moduli are Voigt's averages, an upper bound. Neighbours are counted within 1.32 times the cation's usual distance to its three nearest anions, and their means are over the cations. The mean bond length averages each kind of bond's median. The formation energy is from the elements' crystals and molecules, whose runs had their own cutoff and k-meshes, with no correction. The electrons' responses are plain r²SCAN's. The spectrum is of independent electrons on a finer mesh, with the empty bands raised by HSE06's shift. Tauc's line is fitted where α is 30,000 to 200,000 per cm, and no gap is given where it ends well below the cells' lowest transitions. The index is at 633 nm, from ε∞ in a finite field, with that spectrum's dispersion.", "check_against_measurements": {"summary": "Against measurements on dense films and bulk glasses of oxides and oxynitrides, this method's mean error, and its root-mean-square error in a change, were: density 1% low and 5% (45 cases); Young's modulus 18% low and 21% (29 cases); index 1% high and 3% (34 cases); dielectric constant κ 3% low and 37% (76 cases); Tauc gap 13% low and 23% (31 cases, and 1 with no value). Over amorphous materials of all sorts, they were 1% high and 2% for 50 bond lengths, and 1% high and 13% for 53 coordination numbers. No formation energy or thermal conductivity was compared.", "properties": {"density": {"bar": "met", "least_change_taken_as_resolved": "12%"}, "Young's modulus": {"bar": "missed, with an error in a change of 21% (23% among films), against a bar of 11% and 64% for predicting no change", "least_change_taken_as_resolved": "26%"}, "refractive index": {"bar": "missed, with an error in a change of 4.1% among films, against a bar of 3.5% and 19% for predicting no change", "least_change_taken_as_resolved": "7%"}, "dielectric constant κ": {"bar": "missed, with an error in a change of 37% (45% among films), against a bar of 15% and 90% for predicting no change", "least_change_taken_as_resolved": "57%"}, "Tauc gap": {"bar": "missed, with an error in a change of 23%, against a bar of 9% and 39% for predicting no change", "least_change_taken_as_resolved": "26%"}, "mean bond length": {"bar": "missed, with an error in a change of 2.7% among films, against a bar of 2% and 22% for predicting no change", "least_change_taken_as_resolved": "4%"}, "mean coordination number": {"bar": "missed, with an error in a change of 13% (15% among films), against a bar of 10% and 69% for predicting no change", "least_change_taken_as_resolved": "17%"}}}, "atoms_in_the_cell": {"B": 2, "O": 65, "Si": 25, "Zr": 6}, "density_g_per_cm3": 2.392, "youngs_modulus_gpa": 56.879, "mean_coordination": 4.152, "mean_bond_length_angstrom": 1.698, "formation_energy_ev_per_atom": -3.019, "static_dielectric_constant": 4.524, "refractive_index": 1.513, "tauc_gap_ev": 5.955, "bulk_modulus_gpa": 38.698, "shear_modulus_gpa": 22.661, "electronic_dielectric_constant": 2.255, "hse06_gap_between_levels_at_gamma_ev": 5.997, "failures": [], "structure_from_the_learned_potential": {"cubic_cell_side_angstrom": 11.699, "positions_angstrom": {"B": [[4.414, 9.256, 6.971], [4.542, 2.563, 11.246]], "O": [[0.165, 5.686, 4.076], [9.925, 4.136, 5.16], [1.398, 8.854, 1.528], [10.267, 6.851, 10.886], [0.381, 3.857, 2.117], [4.161, 0.793, 2.964], [7.754, 8.665, 10.298], [2.646, 3.127, 6.003], [3.649, 6.182, 5.269], [5.351, 3.185, 2.575], [5.145, 10.156, 7.682], [5.098, 6.051, 7.57], [9.181, 10.26, 0.065], [8.061, 0.411, 4.433], [2.979, 1.308, 7.808], [3.916, 2.179, 10.101], [1.929, 10.614, 3.466], [6.772, 9.361, 0.897], [9.432, 10.592, 9.104], [10.542, 5.963, 1.71], [0.649, 7.249, 6.289], [6.588, 7.454, 4.887], [5.636, 4.157, 5.014], [2.517, 5.875, 7.675], [3.366, 7.469, 0.549], [2.326, 0.652, 5.186], [0.559, 1.459, 6.851], [0.863, 1.225, 2.913], [7.054, 5.459, 9.207], [3.685, 8.326, 7.701], [3.464, 8.711, 3.239], [10.013, 7.316, 4.907], [5.202, 5.845, 2.928], [0.166, 6.336, 8.786], [8.578, 10.209, 2.618], [8.228, 9.676, 5.145], [5.663, 6.5, 11.601], [0.757, 8.288, 3.945], [6.962, 10.89, 10.426], [7.506, 4.451, 3.41], [4.626, 3.44, 7.881], [11.553, 11.484, 4.945], [2.763, 3.046, 2.863], [1.077, 7.374, 11.022], [0.599, 3.15, 4.525], [9.72, 8.607, 7.322], [3.78, 6.706, 9.781], [5.648, 3.37, 11.25], [7.082, 7.787, 7.672], [4.971, 8.882, 10.683], [7.702, 2.356, 6.119], [6.133, 10.407, 3.639], [3.941, 2.107, 0.687], [11.343, 8.837, 9.389], [5.48, 0.979, 8.361], [8.403, 5.427, 0.334], [9.733, 0.8, 6.524], [8.972, 7.918, 1.286], [0.352, 4.755, 6.632], [7.341, 11.562, 6.969], [7.676, 5.561, 6.663], [1.441, 6.256, 1.76], [4.3, 9.262, 5.616], [5.02, 0.271, 5.795], [11.431, 10.685, 7.471]], "Si": [[1.786, 7.492, 0.746], [11.517, 7.367, 10.007], [8.206, 0.833, 6.003], [0.192, 5.442, 2.334], [5.886, 4.474, 3.377], [11.479, 4.346, 5.186], [2.136, 1.68, 6.495], [1.195, 2.803, 3.055], [3.774, 6.823, 8.187], [11.225, 0.249, 6.49], [0.903, 6.083, 7.383], [6.765, 6.247, 7.838], [11.581, 7.304, 4.858], [4.083, 2.239, 2.284], [8.472, 10.182, 10.291], [6.442, 9.42, 10.996], [10.465, 9.633, 8.256], [7.723, 10.591, 3.938], [5.744, 11.593, 7.206], [4.267, 2.02, 8.541], [1.9, 9.039, 3.06], [1.165, 0.176, 4.117], [4.448, 7.392, 11.085], [9.501, 6.561, 0.599], [8.385, 9.427, 1.238]], "Zr": [[6.746, 5.002, 11.064], [4.366, 10.967, 4.246], [4.065, 4.463, 6.245], [4.781, 7.366, 4.221], [8.289, 7.944, 5.986], [7.933, 4.104, 5.324]]}}, "structure_relaxed_by_dft": {"cubic_cell_side_angstrom": 11.706, "positions_angstrom": {"B": [[4.417, 9.273, 6.977], [4.519, 2.569, 11.257]], "O": [[0.172, 5.688, 4.087], [9.928, 4.155, 5.174], [1.401, 8.858, 1.527], [10.268, 6.863, 10.902], [0.387, 3.863, 2.122], [4.166, 0.8, 2.964], [7.744, 8.672, 10.283], [2.636, 3.134, 6.005], [3.651, 6.191, 5.274], [5.356, 3.189, 2.579], [5.146, 10.178, 7.69], [5.101, 6.053, 7.562], [9.179, 10.26, 0.047], [8.068, 0.405, 4.433], [2.998, 1.303, 7.801], [3.916, 2.16, 10.105], [1.934, 10.612, 3.476], [6.771, 9.372, 0.881], [9.434, 10.586, 9.091], [10.561, 5.989, 1.722], [0.654, 7.25, 6.295], [6.597, 7.456, 4.905], [5.634, 4.154, 5.016], [2.52, 5.884, 7.68], [3.372, 7.464, 0.545], [2.335, 0.657, 5.185], [0.567, 1.447, 6.862], [0.88, 1.228, 2.915], [7.04, 5.476, 9.226], [3.7, 8.328, 7.702], [3.459, 8.7, 3.24], [10.02, 7.302, 4.914], [5.206, 5.856, 2.936], [0.165, 6.336, 8.799], [8.577, 10.225, 2.607], [8.256, 9.674, 5.142], [5.684, 6.514, 11.609], [0.756, 8.29, 3.948], [6.959, 10.902, 10.41], [7.511, 4.462, 3.413], [4.619, 3.457, 7.891], [11.571, 11.485, 4.948], [2.77, 3.056, 2.903], [1.077, 7.369, 11.036], [0.584, 3.146, 4.532], [9.738, 8.586, 7.331], [3.798, 6.7, 9.783], [5.628, 3.376, 11.26], [7.077, 7.798, 7.676], [4.965, 8.887, 10.678], [7.704, 2.358, 6.116], [6.138, 10.401, 3.656], [3.904, 2.139, 0.696], [11.354, 8.837, 9.398], [5.505, 1.001, 8.358], [8.416, 5.421, 0.345], [9.744, 0.798, 6.519], [8.961, 7.922, 1.292], [0.356, 4.757, 6.642], [7.353, 11.564, 6.968], [7.679, 5.565, 6.677], [1.454, 6.262, 1.776], [4.304, 9.283, 5.618], [5.027, 0.285, 5.801], [11.441, 10.676, 7.464]], "Si": [[1.792, 7.491, 0.749], [11.522, 7.366, 10.022], [8.214, 0.835, 6.001], [0.198, 5.449, 2.343], [5.889, 4.48, 3.381], [11.486, 4.352, 5.194], [2.142, 1.68, 6.496], [1.197, 2.809, 3.065], [3.783, 6.825, 8.188], [11.235, 0.24, 6.492], [0.905, 6.087, 7.396], [6.761, 6.254, 7.848], [11.591, 7.307, 4.866], [4.079, 2.252, 2.292], [8.467, 10.188, 10.278], [6.434, 9.433, 10.985], [10.478, 9.625, 8.259], [7.733, 10.589, 3.941], [5.756, 11.609, 7.21], [4.277, 2.027, 8.543], [1.898, 9.04, 3.061], [1.173, 0.175, 4.115], [4.456, 7.394, 11.089], [9.507, 6.568, 0.611], [8.384, 9.435, 1.229]], "Zr": [[6.753, 4.994, 11.086], [4.371, 10.985, 4.252], [4.062, 4.469, 6.244], [4.788, 7.379, 4.225], [8.299, 7.94, 5.993], [7.94, 4.114, 5.327]]}}, "run_times": ["melt and quench on the learned potential PET-MAD-S 1.6 (with VASP's single points, to correct its pressure), 6 runs (98 to 103 atoms): 2,678 to 8,295 s each on 4 vCPUs (AMD EPYC, Intel Xeon).", "r²SCAN+rVV10 relaxation in VASP, 6 runs (98 to 103 atoms): 337 to 1,993 s each on 16 vCPUs (AMD EPYC).", "r²SCAN response to a field in VASP, 4 runs (98 to 103 atoms): 1,131 to 2,935 s each on 16 vCPUs (AMD EPYC, Intel Xeon).", "r²SCAN response to a field in VASP (again, by damped steps, as the Born charges had missed their sum rule), 3 runs (98 to 103 atoms): 1,055 to 4,956 s each on 16 vCPUs (AMD EPYC, Intel Xeon).", "r²SCAN+rVV10 force constants in VASP, 4 runs (98 to 103 atoms): 407 to 1,733 s each on 16 vCPUs (AMD EPYC, Intel Xeon).", "r²SCAN+rVV10 elastic constants in VASP, 5 runs (98 to 103 atoms): 775 to 1,772 s each on 16 vCPUs (AMD EPYC, Intel Xeon).", "HSE06 levels in VASP, 4 runs (98 to 103 atoms): 129 to 221 s each on 16 vCPUs (AMD EPYC, Intel Xeon).", "r²SCAN optical spectrum in VASP, 4 runs (98 to 103 atoms): 583 to 1,348 s each on 16 vCPUs (AMD EPYC).", "r²SCAN+rVV10 elastic constants in VASP, with no result: 1,149 s on 16 vCPUs (AMD EPYC)."]}